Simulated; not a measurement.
{"formula": "Sc3RhGa2AlSn2", "space_group": "Amm2", "property": "Mössbauer parameters", "of": {"nucleus": "119Sn"}, "method": {"name": "r²SCAN", "program": "dft", "known_error": "In our tests its isomer shifts missed 27 measured ones by 0.12 mm/s on average, and its splittings were typically a quarter off, and too large for tin(II)."}, "notes": ["The parameters are for atoms at rest. Velocities are for the γ ray of 23.87 keV. The splitting has the sign of eQVzz, for the excited level's tabulated quadrupole moment Q of −132 mb (Stone, IAEA, INDC(NDS)-0833, 2021).", "The isomer shift is against CaSnO₃ or SnO₂, from the density at the nucleus by a straight line that is fitted to the measured shifts of 27 sites. How well it ranks similar crystals hasn't been tested.", "Spin–orbit coupling is left out, which can move the gradients at and beside Sn. In our tests it moved some heavy elements' by next to nothing, and Bi's in Bi₂Se₃ by over half."], "values": {"sites": {"Sn": {"isomer_shift_mm_per_s": 1.74, "quadrupole_splitting_mm_per_s": 1.03, "Vzz_1e21_V_per_m2": -12.2, "asymmetry": 0.38, "Vzz_axis": "along a"}}}, "structure": {"cell": {"a": 4.15, "b": 12.146, "c": 6.924}, "sites": [["Sc", "2a", 0, 0, 0], ["Sc", "4d", 0, 0.1956, 0.4155], ["Rh", "2a", 0, 0, 0.6054], ["Ga", "4e", 0.5, 0.1145, 0.721], ["Al", "2b", 0.5, 0, 0.3858], ["Sn", "4e", 0.5, 0.1657, 0.1099]], "relaxed_in": "r²SCAN", "starting_structure": "a calculated one from the Open Quantum Materials Database"}, "ground_state": {"method": "r²SCAN", "program": "dft", "energy_above_hull_meV_per_atom": 60, "magnetic_order": "none"}, "notes_on_the_results": {"notes": ["By Löwdin's projections, Sn's valence shell holds 1.28 s and 3.18 p electrons, of which the p orbital along the axis of Vzz holds 1.21 electrons, and the two across it 0.99 each on average. These counts move charge from anions to cations, so they compare only between sites with like neighbours, and to about 0.03 electron. In our tests such counts followed large changes of a gradient, but not always those of about 10%. In a few test crystals an s electron was worth about +3.6 mm/s of shift, and a p electron −0.4."]}, "run_times": {"this_property": ["r²SCAN single point with electric field gradients, 2 runs (9 atoms): 36 s (1,215 k-points) and 67 s (2,304 k-points) on 16 vCPUs (Intel Xeon).", "r²SCAN single point (9 atoms, 480 k-points): 95 s on 4 vCPUs (Intel Xeon).", "Together these used 34 vCPU-minutes."]}}